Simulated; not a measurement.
{"formula": "Cu3Mn3O8", "space_group": "R-3m", "property": "magnetic moments under pressure", "method": {"name": "r²SCAN+U (U = 1.7 eV on Mn), from cells of slightly less and more volume with the shape and atoms relaxed, at 0 K", "program": "dft", "known_error": "In our tests of r²SCAN on three strongly magnetic metals, the net moment's fall with pressure was within 12% of the measured one in two of them, but three times too small in YFe₂, and in 29 crystals whose d ln m/d ln V was 1 or more, another meta-GGA found no magnetic order in half, and typically differed by a factor of two in the rest."}, "notes": ["The remaining notes are on the crystal's structure and ground state.", "r²SCAN binds monovalent Cu in oxides too weakly against divalent Cu and the metal, by about 0.1 eV for each Cu atom in our test against measurement. So it makes Cu₂O unstable against CuO and Cu, though the real one is stable.", "r²SCAN+U can choose the wrong magnetic order, or give one to a crystal that really has none."], "caution": "Some of these results are doubtful; see the notes after them.", "values": {"log_moment_slope_with_log_volume": 0.86, "hydrostatic_bulk_modulus_GPa": 172}, "structure": {"cell": {"a": 5.887, "c": 14.358}, "sites": [["Cu", "3a", 0, 0, 0], ["Cu", "6c", 0, 0, 0.378], ["Mn", "9d", 0.5, 0, 0.5], ["O", "6c", 0, 0, 0.2408], ["O", "18h", 0.1515, 0.8485, 0.0925]], "relaxed_in": "r²SCAN+U (U = 1.7 eV on Mn)", "starting_structure": "a calculated one from the Materials Project"}, "ground_state": {"method": "r²SCAN+U", "program": "dft", "energy_above_hull_meV_per_atom": 26, "magnetic_order": "ferrimagnetic"}, "notes_on_the_results": {"notes": ["With 2% less and more volume (steps of 0.02 in ln V), and the shape and atoms relaxed, in the same magnetic order, the pressure changes by +3.59 and −3.28 GPa, which is a bulk modulus of 172 GPa. Each 1% of volume changes a by 0.34% and c by 0.32%.", "The integral of the spin density's size, which is 0.99 μB per atom, changes by −1.76% when squeezed and by +1.67% when stretched, so d ln m/d ln V is 0.86. The net moment doesn't change.", "Its elastic constants didn't settle whether the structure is mechanically stable, and these results are for it with its symmetry kept.", "The remaining notes are on the crystal's structure and ground state.", "The crystal comes out as a metal with its U, which suits insulators: a U favours moments, and an order of charges or orbitals that would open a gap can be missed."]}, "run_times": {"this_property": ["r²SCAN+U relaxation in a fixed cell, 5 runs (14 atoms, 676 k-points, spin-polarised): from 18 s (3 steps) to 2.0 min (4 steps) on 16 vCPUs, summing to 4.0 min."]}}